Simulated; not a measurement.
{"fragment": "SiCl", "formula": "SiCl", "covered_by": "Si*, 16 in the cell, or 15.9 a nm²", "face": "Rh(111)", "about": "Part of a network of reactions for the thermal atomic layer deposition of Rh on itself. The slab was cut from the crystal at rev-vdW-DF2's lattice (a = 3.811 Å), and is 6.6 Å thick, with its lowest 50% of atoms held. In rev-vdW-DF2's tests of this slab with Cl, CO and an adatom, a finer k-mesh than the energies' moved an energy of adsorption by up to 0.01 eV (0.6%), a wider cell (where the site was the same) by 0.04 eV (2.1%), and more held layers by 0.06 eV (3.0%), where the percentages are of those energies' mean size. The clean slab has no moment in rev-vdW-DF2, but r²SCAN+rVV10 has a magnetic state that is 3 meV an atom lower, which isn't used.", "method": "Plane-wave PAW DFT in our DFT code. rev-vdW-DF2 made the structures and vibrations, from starts that learned potentials proposed, and r²SCAN+rVV10, optB88-vdW and RPBE are single points on those structures. optB88-vdW is close kin to rev-vdW-DF2, so their agreement shows little. RPBE has no dispersion, so it binds large fragments too weakly, to the slab and to each other. A star marks what is adsorbed. Energies are electronic, with no zero-point energy unless they say so. PET-MAD ran with D3 dispersion. The slab is Rh64, with its lowest 32 atoms held, in a cell of 1.01 nm² by 25 Å, with a dipole correction. Its k-mesh is 2×2 shifted for structures and 3×3 shifted for energies, which are extrapolated from a Gaussian smearing of 0.2 eV. Each energy had a search for lower electronic states. rev-vdW-DF2's also tested for a magnet, and the other methods have spin only where it found one. In a bond or a structure the slab's atoms are marked (s) and the layer's (l), and z is from the slab's highest atom under the layer alone. Atoms count as bonded within 1.22 times the sum of their covalent radii plus 0.1 Å, and hollows of different stacking aren't told apart. Wavenumbers are with the slab held still, so by the reduced mass the stretch of a bond to one of its atoms is too low, by up to about half where that atom is much the lighter. The layer is held still too, so the stretch of a heavy atom's bond to one of its light atoms can be several times too low. The layer serves as the surface. Its atoms stay near their places in the lowest arrangement found in which all touch the slab, and none of the slab's moves by over about 1.8 Å. Each energy is taken against that layer alone. Whatever the equation names is added to the whole layer. Whether such a layer would form, or last at a process's temperature, isn't tested here.", "the_layer_alone_in_rev-vdW-DF2": {"copies_by_their_bonds": {"Si to 3 Rh": 16}, "contacts_of_bonding_length_between_copies": {"Si–Si": 48}}, "known_errors": ["Against 9 binding energies of H, O and small molecules on Ru, Rh and Ir, derived from measurements, the mean absolute error was 0.33 eV (29% of the mean size) in rev-vdW-DF2, 0.49 (43%) in r²SCAN+rVV10, 0.33 (29%) in optB88-vdW and 0.29 (25%) in RPBE. In rev-vdW-DF2, all of them were too strong. RPBE's error is mostly that of NH₃ and two alkanes, which it binds too weakly or not at all. In rev-vdW-DF2, 7 differences between them of over 0.2 eV (0.61 on average) were 25% off, and 100% had the right sign. So rev-vdW-DF2 missed our pass mark (0.2 eV and 25%, with differences under 50% off and 85% right in sign). Trends between faces are barely tested. No measured case had a halogen, a precursor or a large ligand, or was on Mo or a compound.", "That check is of clean faces. Among spectators only two values were checked, water's binding among O on Ru and CO's barrier to burning among O on Rh (with 0.44 of a layer, against the measured 0.5), and the mean absolute error was 0.18 eV (20% of the mean size) in rev-vdW-DF2, 0.33 (37%) in r²SCAN+rVV10, 0.18 (21%) in optB88-vdW and 0.27 (30%) in RPBE. These are too few for a pass.", "A lower arrangement may exist. A fragment that is no step's reactant has seldom had such a start.", "Of 161 random states and tops on covered faces, a search twice as long from another seed found one lower by over 0.1 eV for 29 (18%), by 1.12 eV at most, and only a higher one for 25. It found one for 1 of the 2 that had none.", "In 14 random cases with no spin in the narrower cells, VASP's r²SCAN+rVV10 gave the saddles' heights over their two ends within 0.008 eV of this program's on average (1.0% of their mean size), and 0.04 eV at worst."], "search": "The learned potential PET-MAD relaxed 40 starts, and then 16 changes to the lowest. Another learned potential relaxed the lowest again, with more starts. DFT relaxed 2 of the proposed structures.", "reaction": "SiH4(g) + HCl(g) → SiCl* + 2.5 H2(g)", "its_energy_eV": {"covered": {"rev-vdW-DF2": -1.23, "r²SCAN+rVV10": -1.48, "optB88-vdW": -1.14, "RPBE": -0.83, "range": "0.65 eV, 56% of their mean size (0.34 eV without RPBE)", "signs": "agree"}, "clean": {"rev-vdW-DF2": -2.87, "r²SCAN+rVV10": -3.07, "optB88-vdW": -2.8, "RPBE": -2.3}}, "rise_from_the_clean_face_eV": {"rev-vdW-DF2": 1.64, "r²SCAN+rVV10": 1.6, "optB88-vdW": 1.65, "RPBE": 1.47, "range": "0.18 eV, 11% of their mean size (0.05 eV without RPBE)", "signs": "agree"}, "in_rev-vdW-DF2": {"bonded": "Si to 3 Si", "bonded_on_the_clean_face": "Si to 3 Rh", "bonds_to_the_slab_Å": {"Si1–Si(l)": [2.34, 2.34, 2.35]}, "own_bonds_Å": {"Si1–Cl2": 2.07}, "bader_charge_e": 0.08, "bader_charges_e": {"Si1": 0.8, "Cl2": -0.72}, "work_function_eV": {"the_layer_alone": 5.14, "with_it": 5.05}, "wavenumbers_cm-1": "54 54 188 280 281 560", "structure_Å": "Si1 0.00 0.00 3.41; Cl2 0.00 -0.01 5.47; Si(l) -0.01 -1.77 1.87; Si(l) -1.53 0.88 1.87; Si(l) 1.53 0.89 1.87"}, "run_times": ["a search for a fragment's layers with the learned potential PET-MAD (84 atoms): 1,274 s on 16 vCPUs (AMD EPYC).", "anneals by molecular dynamics, and relaxations with a learned potential, and not DFT (80 atoms): 94 s on one shared H100.", "relaxations with a learned potential, and not DFT, 2 runs (80 to 82 atoms): 3 to 4 s each on one shared H100.", "rev-vdW-DF2 relaxation of a slab in our DFT code, 7 runs (80 to 82 atoms): 31 to 125 s each on 16 vCPUs (AMD EPYC, Intel Xeon).", "rev-vdW-DF2 single point on a slab in our DFT code, with a search for lower electronic states, 4 runs (80 to 82 atoms): 25 to 755 s each on 16 vCPUs (AMD EPYC, Intel Xeon).", "a search for a fragment's poses with the learned potential PET-MAD (82 atoms): 120 s on 16 vCPUs (Intel Xeon).", "r²SCAN+rVV10 single point on a slab in our DFT code, with a search for lower electronic states, 2 runs (80 to 82 atoms): 162 to 442 s each on 16 vCPUs (AMD EPYC, Intel Xeon).", "optB88-vdW single point on a slab in our DFT code, with a search for lower electronic states, 2 runs (80 to 82 atoms): 74 to 137 s each on 16 vCPUs (Intel Xeon).", "RPBE single point on a slab in our DFT code, with a search for lower electronic states, 2 runs (80 to 82 atoms): 42 to 55 s each on 16 vCPUs (AMD EPYC, Intel Xeon).", "rev-vdW-DF2 force constants of an adsorbate by finite differences in our DFT code (82 atoms): 207 s on 16 vCPUs (AMD EPYC)."]}